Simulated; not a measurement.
{"formula": "La2Pu2O7", "space_group": "Fd-3m", "property": "relaxed structure and formation energy", "method": {"name": "r²SCAN+U (U = 1 eV on Pu)", "program": "dft", "known_error": "On 18 oxides and halides of Np and Pu in our tests, each left out of the fit of its elements' energies, it missed measured formation enthalpies by 0.04 eV per atom on average, but, partly against estimated enthalpies, it put some halides 0.05 to 0.27 too low."}, "notes": ["A learned potential took the relaxation's first steps, and DFT finished it. No distortion of lower symmetry was looked for, except any that an order of spins or orbitals brings, so the crystal may be unstable against one.", "The values with spin–orbit coupling rest on a further run, with no atom moved and the spins started along c. All the others leave it out.", "The hull is built from a list of measured and predicted phases of these elements, in the same method. Most of those were relaxed by a learned potential and then loosely by DFT, which in a few left the potential's cell as it was.", "The energies of the metals with a U, and of O₂, F₂ and Cl₂, each have a shift that is fitted to measured formation enthalpies.", "The density takes Pu's mass number as 244.", "A label such as O1 counts that element's sites, in the structure's order.", "The formation energy is relative to double hcp La, Pu's fitted energy and O₂'s fitted energy.", "Our list of phases has no other structure of this formula, so none was compared.", "The moments on plutonium are the spins alone, without the orbital moment, which opposes the spin and is usually as large or larger. The real moments on plutonium, and their order, may be quite different, or they may vanish.", "Plutonium has no stable isotope, so this crystal is radioactive.", "The formation energy isn't corrected for spin–orbit coupling.", "In our tests on NpO₂ and PuO₂, the gap in r²SCAN+U was 0.9 to 1.4 eV too narrow (against the measured gaps in McCleskey et al., J. Appl. Phys. 113, 013515, 2013).", "With spin–orbit coupling a gap in r²SCAN+U is usually too narrow, so it needn't be nearer the real one than the gap without.", "r²SCAN+U can choose the wrong magnetic order, or give one to a crystal that really has none."], "caution": "Some of these results are doubtful; see the notes after them.", "structure": {"origin_choice": 2, "cell": {"a": 11.154}, "sites": [["La", "16c", 0, 0, 0], ["Pu", "16d", 0.5, 0.5, 0.5], ["O", "8a", 0.125, 0.125, 0.125], ["O", "48f", 0.4072, 0.125, 0.125]], "relaxed_in": "r²SCAN+U (U = 1 eV on Pu)", "before_relaxation": {"source": "a calculated one from the Alexandria database", "space_group": "Fd-3m", "origin_choice": 2, "cell": {"a": 11.135}, "sites": [["La", "16c", 0, 0, 0], ["Pu", "16d", 0.5, 0.5, 0.5], ["O", "8a", 0.125, 0.125, 0.125], ["O", "48f", 0.4081, 0.125, 0.125]]}}, "values": {"formation_energy_eV_per_atom": -3.661, "energy_above_hull_meV_per_atom": 23, "band_gap_eV": 1.33, "gap_is_direct": true, "least_direct_gap_eV": 1.33, "density_g_per_cm3": 8.4, "volume_Å3_per_atom": 15.77, "magnetic_order": "ferromagnetic", "kind_of_order_is_decided_in_this_method": true, "net_moment_μB_per_formula_unit": 8.0, "band_gap_with_spin_orbit_eV": 1.09, "dimensions_of_bonding": 3, "is_polar": false, "nearest_neighbours_Å": {"Pu–O": 2.23, "La–O": 2.41}, "neighbours": {"La": "8 O (2 at 2.41 and 6 at 2.64 Å) [distorted LaO₈ cube]", "Pu": "6 O at 2.23 Å [PuO₆ octahedron, angles 79 to 101°]", "O1": "4 La at 2.41 Å", "O2": "2 Pu at 2.23 Å (125° apart) and 2 La at 2.64 Å"}, "shortest_distances_of_other_pairs_Å": {"La–La": 3.94, "La–Pu": 3.94, "Pu–Pu": 3.94}, "lowest_mixture_of_other_formulas": [{"formula": "PuO2", "space_group": "Fm-3m", "share_of_atoms": 0.545, "formation_energy_eV_per_atom": -3.613, "structure_is_from": "the Materials Project"}, {"formula": "La2O3", "space_group": "P-3m1", "share_of_atoms": 0.455, "formation_energy_eV_per_atom": -3.771, "structure_is_from": "the Materials Project"}], "energy_above_that_mixture_meV_per_atom": 23}, "notes_on_the_results": {"notes": ["Through its 8 O, La shares edges with 6 La and 6 Pu. Through its 6 O, Pu shares edges with 6 La, and corners with 6 Pu (Pu–O–Pu 125°).", "The relaxed crystal is itself among the listed phases, one built by analogy.", "An order of the f orbitals shifts atoms by up to 0.04 Å, which is averaged out in the structure that is given. Before that averaging, Pu has 6 O (2 at 2.21, 2 at 2.23 and 2 at 2.24 Å).", "Occupations of the f shells' natural orbitals, out of 1 for each spin, with U = 1 eV on Pu: Pu, majority 0.99 × 4, 0.19, 0.16, 0.14 and minority 0.14, 0.10 × 2, 0.05, 0.04, 0.03, 0.00. These 5f orbitals are found without spin–orbit coupling, which would mix them, so the real states are combinations of them.", "The electrons with a U may settle in several states, and this is the lowest that a search found in this cell. The orbitals with a U have less symmetry than the starting structure, and the atoms were free to follow.", "The band gap is direct, at Γ. Both edges of the gap belong to the majority spin."]}, "run_times": {"relaxation_and_ground_state": ["The learned potential PET-OMat, first guess at the structure, which DFT may not use (22 atoms): 9 s on 4 vCPUs (AMD EPYC).", "r²SCAN+U single point, 10 runs (22 atoms, spin-polarised): from 37 s (16 k-points, light settings) to 2.3 min (3×3×3 k-mesh) on 4 vCPUs (Intel Xeon), summing to 13 min.", "r²SCAN+U single point, 6 runs (spin-polarised, light settings): from 39 s (22 atoms, 3×3×3 k-mesh) to 1.9 min (44 atoms, 16 k-points) on 16 vCPUs (Intel Xeon), summing to 8.3 min.", "r²SCAN+U search for the lowest filling of the orbitals, 3 runs (22 atoms, 2×2×2 k-mesh, spin-polarised, light settings): 45 s to 7.5 min each on 4 vCPUs (Intel Xeon), summing to 13 min.", "r²SCAN+U relaxation, 7 runs (spin-polarised): from 86 s (22 atoms, 3×3×3 k-mesh, 5 steps) to 91 min (44 atoms, 64 k-points, 6 steps) on 16 vCPUs, summing to 2.4 h.", "r²SCAN+U single point with band energies, 4 runs (22 atoms, spin-polarised): from 24 s (16 k-points, bands at 13 k-points) to 77 s (128 k-points, bands at 8 k-points) on 16 vCPUs, summing to 3.3 min.", "r²SCAN+U+SOC single point with band energies, 2 runs (22 atoms, 16 k-points): 4.4 min (bands at 13 k-points) and 20 min (with a search for the band edges over many further k-points) on 16 vCPUs (Intel Xeon).", "Together these used 50 vCPU-hours."]}}